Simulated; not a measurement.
{"formula": "HfZrCo", "space_group": "Ima2", "property": "magnetic ordering temperature, exchange couplings and magnons", "method": {"name": "r²SCAN linear response, with a classical Monte Carlo", "program": "The DFT code and UppASD 6.0.2"}, "notes": ["The spins are turned slightly, with all the electrons free to relax, and the energy is mapped on E = −Σ J e·e over pairs of unit vectors, so a positive J favours parallel spins.", "The model leaves out anisotropy, which can hold a collinear order against a small gain.", "The Curie–Weiss temperature is much rougher than an ordering temperature, and can have the wrong sign where couplings compete.", "A coupling's neighbours are the number of such pairs that an atom of its first site has, on average.", "The values leave out spin–orbit coupling.", "The remaining notes are on the crystal's structure and ground state.", "r²SCAN puts the magnetic metals Cr, Fe and Co too low in energy beside many of their compounds, so one that has been made can seem unstable, most of all where that element is among its competing phases.", "r²SCAN can give a metal moments that are too large, or that the real one lacks, and can choose the wrong order."], "caution": "Some of these results are doubtful; see the notes after them.", "values": {"neel_temperature_K": null, "mean_field_temperature_K": null, "curie_weiss_temperature_K": -56, "model_keeps_the_order": false, "magnon_bandwidth_meV": null, "mean_spins_with_what_they_induce_μB": {"Co": 0.65}, "chief_couplings": [{"pair": "Co–Co", "distance_Å": 2.78, "neighbours": 2, "spins": "opposed", "J_meV": -14.0}, {"pair": "Co–Co", "distance_Å": 4.44, "neighbours": 4, "spins": "half opposed", "J_meV": 1.5}, {"pair": "Co–Co", "distance_Å": 5.57, "neighbours": 2, "spins": "parallel", "J_meV": 2.3}, {"pair": "Co–Co", "distance_Å": 6.27, "neighbours": 2, "spins": "opposed", "J_meV": -3.6}, {"pair": "Co–Co", "distance_Å": 6.29, "neighbours": 2, "spins": "opposed", "J_meV": -3.7}, {"pair": "Co–Co", "distance_Å": 6.86, "neighbours": 4, "spins": "parallel", "J_meV": 1.6}]}, "structure": {"cell": {"a": 5.568, "b": 6.287, "c": 6.266}, "sites": [["Hf", "4b", 0.25, 0.1759, 0], ["Zr", "4b", 0.25, 0.6753, 0.1488], ["Co", "4a", 0, 0, 0.3221]], "relaxed_in": "r²SCAN", "starting_structure": "a calculated one from the Open Quantum Materials Database"}, "ground_state": {"method": "r²SCAN", "program": "dft", "energy_above_hull_meV_per_atom": 90, "magnetic_order": "antiferromagnetic"}, "notes_on_the_results": {"notes": ["In this calculation it is a metal.", "All of one atom's couplings add up to: Co +57.7 meV. In such a sum each counts as positive where it favours this order. The model fades them out between 12 and 24 Å, and each sum is of the faded ones, though the chief couplings are given whole. Pairs that the crystal's symmetry relates have different couplings in this order, which no Heisenberg model on a rigid lattice would give. The couplings are therefore averaged, and then add up to: Co +61.5 meV. In the model, parallel spins lie 38 meV per spin above this order, with the structure held.", "In the model this order is stable against every small turn, so no spiral, canting or other order lies lower. That is for the averaged couplings. With those that were calculated, a small turn lowers this order's energy markedly, so a canted state or another order may lie lower.", "In a classical Monte Carlo (UppASD) it orders at 179 K, against 238 K in mean field. Moments this small change their size as they turn, which the model leaves out, so the temperatures may be wrong by a factor of two or more.", "Magnons, by UppASD's linear spin-wave theory without anisotropy: their band is 224 meV wide, and long waves travel at 85 km/s in the fastest direction. The long waves' speed in the slowest direction couldn't be settled. The higher magnons would be broadened by the electrons' spin flips. The model holds these small moments at a fixed size, so its magnons may be far off.", "Since the couplings that were calculated leave this order far from stable, neither its ordering temperatures nor its magnons count as values.", "The response is on a k-mesh of 484 points, with a smearing of 0.1 eV.", "A metal's distant couplings converge slowly. In our test on 142 metals of up to 16 atoms, by the force theorem, a k-mesh 1.5 times as fine, with the couplings faded out by 36 Å, changed the mean-field temperature by a median 1%. It changed those stiffnesses and magnon speeds that we would give as values by a median 3%, and one in ten by over 14%, and it reversed the order's stability against small turns in 9 of the metals."]}, "run_times": {"this_property": ["r²SCAN single point (12 atoms, 60 k-points, spin-polarised, light settings): 48 s on 4 vCPUs (Intel Xeon).", "r²SCAN single point with exchange couplings (12 atoms, 484 k-points, spin-polarised): 17 min on 60 vCPUs (Intel Xeon).", "UppASD, classical Heisenberg Monte Carlo temperature scan with the model's ground state and spin waves (4 spins and 2,096 couplings per cell, supercells of some thousands of spins): 7.0 min on 2 vCPUs (AMD EPYC).", "Together these used 17 vCPU-hours."]}}